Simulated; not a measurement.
{"formula": "Sc3GeN", "space_group": "Cmcm", "property": "orbital make-up of the electronic states", "method": {"name": "r²SCAN, with Löwdin's projections of the states", "program": "our DFT code", "known_error": "In our tests on 61 crystals, our DFT code and VASP agreed within 0.05 eV on a centre and 1 point on a share nine times in ten, but another choice of orbitals often changes a share by 10 to 60% of itself, and typically moves a centre by 0.1 eV, or by 0.3 for an early metal's d and 0.7 for a metal's p."}, "notes": ["Our DFT code projects the states on free atoms' orbitals, made orthogonal by Löwdin's method, and our own script averages over energy, so counts and shares are approximate.", "A shell's centre is the mean energy of the middle 80% of its filled states, over all its element's atoms, and its marks are the means around their 10% and 90% points. Its count includes its share of the bonds, so a formally empty shell has one too.", "What a shell has below the lowest energy that is counted, as in the 2s bands of N, O and F, is left out, so its count can be short.", "Energies are from the Fermi level, and states are counted down to −12 eV, or −17 for Ge 4s. A shell may have gaps between its marks, so its centre is a mean and needn't be a level. Weight in a distant band can pull a mark far out, and the centre too.", "Densities of states are of both spins, and are converged to about 5%, except beside narrow peaks and in dips. Those at the Fermi level are averaged over about 0.1 eV, so beside a steep edge they take in its tail.", "The rest of the states lies in shells that aren't named, such as most elements' outer s, or in no orbital, as between the atoms. Most metals' empty p shells aren't projected on, so their neighbours' counts and shares take in part of that weight.", "The d shell of Sc is wide enough to take in part of the neighbours' states, so its weight in the filled states and at the Fermi level can be too high."], "structure": {"cell": {"a": 3.371, "b": 11.435, "c": 8.673}, "sites": [["Sc", "4c", 0, 0.0463, 0.25], ["Sc", "8f", 0, 0.3758, 0.0466], ["Ge", "4c", 0, 0.7464, 0.25], ["N", "4a", 0, 0, 0]], "relaxed_in": "r²SCAN", "starting_structure": "a calculated one from the Alexandria database"}, "values": {"filled_shells": {"Sc 3d": {"electrons_per_atom": 1.7, "centre_eV": -2.07, "lower_mark_eV": -5.2, "upper_mark_eV": -0.2}, "Ge 4s": {"electrons_per_atom": 1.5, "centre_eV": -8.81, "lower_mark_eV": -9.6, "upper_mark_eV": -6.5}, "Ge 4p": {"electrons_per_atom": 3.3, "centre_eV": -2.55, "lower_mark_eV": -4.4, "upper_mark_eV": -1.5}, "N 2p": {"electrons_per_atom": 4.2, "centre_eV": -4.15, "lower_mark_eV": -4.9, "upper_mark_eV": -2.9}}, "states_at_the_fermi_level_per_eV_per_atom": 0.62, "mean_states_per_eV_per_atom_in_ranges_from_the_fermi_level": {"−1.5 to 0 eV": 0.39, "−0.3 to 0 eV": 0.63, "0 to 0.3 eV": 0.62, "0 to 1.5 eV": 0.56}, "shares_at_the_fermi_level_percent": {"Sc 3d": 84, "Ge 4p": 6, "N 2p": 1, "the rest": 9}, "states_at_the_fermi_level_per_eV_per_atom_of_its_element": {"Sc 3d": 0.87, "Ge 4s": 0.013, "Ge 4p": 0.17, "N 2p": 0.033}}, "ground_state": {"method": "r²SCAN", "program": "our DFT code", "energy_above_hull_meV_per_atom": 69, "magnetic_order": "none"}, "notes_on_the_results": {"notes": ["Within 1.5 eV of the Fermi level the density of states, per eV and atom and averaged over about 0.1 eV, is highest (0.85) at −0.40 eV. Within 1.5 eV of the Fermi level it is lowest (0.080) at −1.35 eV."]}, "run_times": {"this_property": ["Our DFT code, r²SCAN single point with density of states (10 atoms, 484 k-points, 3,200-point k-mesh for the density of states): 32 s on 16 vCPUs (AMD EPYC)."]}}